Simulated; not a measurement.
{"formula": "BiFeF6", "space_group": "R-3", "property": "magnetic ground state among collinear orders", "method": {"name": "r²SCAN+U (U = 2.5 eV on Fe)", "program": "dft", "known_error": "On oxides and halides with a U in our tests, it told rightly whether a magnet has a net moment or is an antiferromagnet in 158 of 184, missed measured ordered moments by 0.3 μB on average, and gave an order to 10 of 11 that really have none. Its competing phases and elements may have used one too. Put on one zero, their energies agreed within 0.13 meV per atom in nine of ten, but about one magnetic run in fifty ended in another state."}, "notes": ["The moments are spins alone, and a site's is that within a sphere whose radius is about 0.4 of its atom's shortest bond.", "The values with spin–orbit coupling rest on a further run, with no atom moved and the spins started along c. All the others leave it out.", "In our tests on five chlorides and bromides, the gap in r²SCAN with a U was up to 1.5 eV too narrow. We have tested no fluoride, whose gap may be several eV too narrow."], "caution": "Some of these results are doubtful; see the notes after them.", "values": {"magnetic_order": "antiferromagnetic", "kind_of_order_is_decided_in_this_method": true, "net_moment_μB_per_formula_unit": 0.0, "site_moments_μB": {"Fe": [4.1, -4.1], "F": [0.08, -0.08]}, "with_spin_orbit": {"sizes_of_spin_moments_μB": {"Fe": 4.09}}, "without_it_on_the_same_k_points": {"sizes_of_spin_moments_μB": {"Fe": 4.1}}, "list_of_orders": [{"order": "the ground state's order (spins opposed in 2/3 of the Fe–Fe pairs at 5.34 Å and 1/3 at 5.81 Å)", "energy_meV_per_magnetic_atom": -5.8}, {"order": "spins opposed in none of the Fe–Fe pairs at 5.34 Å and all at 5.81 Å", "energy_meV_per_magnetic_atom": -5.0}, {"order": "spins opposed in 2/3 of the Fe–Fe pairs at 5.34 Å and 2/3 at 5.81 Å", "energy_meV_per_magnetic_atom": -1.8}, {"order": "parallel spins", "energy_meV_per_magnetic_atom": 0}]}, "structure": {"cell": {"a": 5.344, "c": 14.754}, "sites": [["Bi", "3a", 0, 0, 0], ["Fe", "3b", 0, 0, 0.5], ["F", "18f", 0.0324, 0.3788, 0.2435]], "relaxed_in": "r²SCAN+U (U = 2.5 eV on Fe)", "starting_structure": "a calculated one, made by putting other elements into a structure from the Materials Project or the Crystallography Open Database and relaxing it with the learned potential PET-OMat"}, "ground_state": {"method": "r²SCAN+U", "program": "dft", "energy_above_hull_meV_per_atom": 54}, "notes_on_the_results": {"notes": ["By their coarse meshes of k-points, the list's energies can be several meV off.", "Spins are opposed in 2/3 of the Fe–Fe pairs at 5.34 Å and in 1/3 at 5.81 Å. The spins form alternating (101) layers, 4.4 Å apart.", "This is the lowest state found from five collinear starts. The list's distances and energies, per Fe, are from rougher runs with fewer k-points, on the structure relaxed from parallel spins. With the full k-points, and relaxed only where that promised a gain, this state lies 5.8 meV per Fe below parallel spins. Relaxing this order promised next to no gain, so its structure is the one to which the parallel start relaxed. The list leaves out the state without moments, which lies at +3455."]}}